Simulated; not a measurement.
{"formula": "C34H28N6O2", "space_group": "P-1", "property": "relaxed structure and formation energy", "method": {"name": "r²SCAN+rVV10", "program": "dft", "known_error": "On molecular and organic crystals with hydrogen in our tests, none with a Hubbard U, it put 14 formation energies 0.1 eV per atom below their measured enthalpies, and made volumes 5% too small, on average. Its competing phases and elements may have used any of our builds. Put on one zero, their energies agreed within 0.13 meV per atom in nine of ten, but about one magnetic run in fifty ended in another state."}, "notes": ["The hull is built from a list of measured and predicted phases of these elements, in the same method. Most of those were relaxed by a learned potential and then loosely by DFT, which in a few left the potential's cell as it was.", "The formation energy leaves out zero-point energy, which matters with so much hydrogen.", "The cohesive energy is relative to free atoms, and not to free molecules.", "An organic compound can lie far above the hull and still keep, since its bonds change only over high barriers.", "The groups are judged by their atoms' distances, and leave out bonds to metals.", "A label such as C1 counts that element's sites, in the structure's order.", "The formation energy is relative to graphite, H₂ molecules, O₂ molecules and N₂ molecules.", "Our list of phases has no other structure of this formula, so none was compared.", "In a crystal of molecules, the gap in r²SCAN+rVV10 was typically 35 to 45% narrower than by G₀W₀ in our tests."], "values": {"formation_energy_eV_per_atom": -0.035, "energy_above_hull_meV_per_atom": 211, "cohesive_energy_eV_per_atom": 5.21, "band_gap_eV": 3.23, "gap_is_direct": true, "least_direct_gap_eV": 3.23, "density_g_per_cm3": 1.42, "volume_Å3_per_atom": 9.21, "magnetic_order": "none", "covalent_groups_of_non_metals_per_formula_unit": {"C34H28N6O2": 1}, "dimensions_of_bonding": 0, "is_polar": false, "nearest_neighbours_Å": {"C–H": 1.08, "C–N": 1.33, "C–O": 1.35}, "neighbours": {"C1, C2, C3 and C7": "1 N at 1.34 Å and 2 C at 1.39 to 1.48 Å", "C4": "2 H at 1.09 and 1.10 Å (107° apart) and 2 C at 1.51 and 1.53 Å (C–C–C 110°)", "C5 and C8": "1 H at 1.09 Å, 1 N at 1.33 Å and 1 C at 1.39 Å (N–C–C 124°)", "C6, C9, C10, C11, C13, C15, C16 and C17": "1 H at 1.08 to 1.09 Å and 2 C at 1.39 to 1.40 Å (C–C–C 118 to 119°)", "C12": "2 H at 1.09 and 1.10 Å (108° apart), 1 O at 1.43 Å and 1 C at 1.51 Å (O–C–C 108°)", "C14": "1 O at 1.35 Å and 2 C at 1.39 and 1.40 Å", "H1, H2, H3, H4, H5, H6, H7, H8, H9, H10, H11, H12, H13 and H14": "1 C at 1.08 to 1.10 Å", "O": "2 C at 1.35 and 1.43 Å (117° apart)", "N1, N2 and N3": "2 C at 1.33 to 1.34 Å (117 to 118° apart)"}, "lowest_mixture_of_other_formulas": [{"formula": "C", "share_of_atoms": 0.464}, {"formula": "NH3", "space_group": "P2_13", "share_of_atoms": 0.229, "formation_energy_eV_per_atom": -0.365, "structure_is_from": "the Materials Project"}, {"formula": "NH3·H2O", "space_group": "Pbca", "share_of_atoms": 0.2, "formation_energy_eV_per_atom": -0.675}, {"formula": "CH4", "space_group": "I-43m", "share_of_atoms": 0.107, "formation_energy_eV_per_atom": -0.258, "structure_is_from": "the Materials Project"}], "energy_above_that_mixture_meV_per_atom": 211}, "structure": {"cell": {"a": 6.297, "b": 10.371, "c": 10.682, "alpha": 72.45, "beta": 79.3, "gamma": 77.74}, "sites": [["C", "2i", -0.0003, 0.4237, 0.3762], ["C", "2i", 0.0082, 0.7845, 0.2055], ["C", "2i", 0.0778, 0.5517, 0.2923], ["C", "2i", 0.0818, 0.4334, 0.0049], ["C", "2i", 0.087, 0.1925, 0.4697], ["C", "2i", 0.1296, 0.8189, 0.4777], ["C", "2i", 0.1464, 0.0859, 0.7958], ["C", "2i", 0.198, 0.8618, 0.7927], ["C", "2i", 0.2211, 0.5774, 0.5726], ["C", "2i", 0.2168, 0.7872, 0.1348], ["C", "2i", 0.287, 0.7012, 0.5002], ["C", "2i", 0.2921, 0.4607, 0.9158], ["C", "2i", 0.2932, 0.5438, 0.2292], ["C", "2i", 0.3614, 0.6632, 0.1452], ["C", "2i", 0.3714, 0.0819, 0.7874], ["C", "2i", 0.4242, 0.8485, 0.7829], ["C", "2i", 0.4875, 0.0396, 0.2167], ["H", "2i", 0.0141, 0.3589, 0.9767], ["H", "2i", 0.1173, 0.3874, 0.107], ["H", "2i", 0.1233, 0.7765, 0.7927], ["H", "2i", 0.1716, 0.9171, 0.4188], ["H", "2i", 0.2156, 0.1031, 0.4874], ["H", "2i", 0.2623, 0.5052, 0.8127], ["H", "2i", 0.2653, 0.8828, 0.0729], ["H", "2i", 0.336, 0.4821, 0.5916], ["H", "2i", 0.3123, 0.0467, 0.2184], ["H", "2i", 0.3664, 0.5325, 0.9443], ["H", "2i", 0.3987, 0.4454, 0.247], ["H", "2i", 0.4305, 0.173, 0.7855], ["H", "2i", 0.4584, 0.7061, 0.4624], ["H", "2i", 0.4703, 0.2462, 0.2257], ["O", "2i", 0.4397, 0.3329, 0.9274], ["N", "2i", 0.0598, 0.9766, 0.8012], ["N", "2i", 0.0647, 0.3312, 0.7204], ["N", "2i", 0.1511, 0.3097, 0.3968]], "relaxed_in": "r²SCAN+rVV10", "before_relaxation": {"source": "a measured one from the Crystallography Open Database", "space_group": "P-1", "cell": {"a": 6.368, "b": 10.509, "c": 10.922, "alpha": 72.58, "beta": 78.56, "gamma": 77.44}, "sites": [["C", "2i", 0.0009, 0.4231, 0.3753], ["C", "2i", 0.012, 0.7789, 0.2084], ["C", "2i", 0.0803, 0.5492, 0.2925], ["C", "2i", 0.0821, 0.4346, 0.0032], ["C", "2i", 0.0848, 0.195, 0.4664], ["C", "2i", 0.1299, 0.8146, 0.48], ["C", "2i", 0.1428, 0.0925, 0.7936], ["C", "2i", 0.196, 0.8702, 0.7932], ["C", "2i", 0.218, 0.5765, 0.573], ["C", "2i", 0.2192, 0.7807, 0.1383], ["C", "2i", 0.2844, 0.6979, 0.5011], ["C", "2i", 0.291, 0.4636, 0.9151], ["C", "2i", 0.2942, 0.5404, 0.2288], ["C", "2i", 0.3616, 0.6582, 0.1478], ["C", "2i", 0.3648, 0.088, 0.787], ["C", "2i", 0.4196, 0.8566, 0.7855], ["C", "2i", 0.4948, 0.0327, 0.2151], ["H", "2i", 0.0207, 0.3699, 0.9764], ["H", "2i", 0.1122, 0.3928, 0.0934], ["H", "2i", 0.1382, 0.7937, 0.7943], ["H", "2i", 0.1698, 0.899, 0.4301], ["H", "2i", 0.1907, 0.115, 0.4821], ["H", "2i", 0.2626, 0.5046, 0.8244], ["H", "2i", 0.2626, 0.8632, 0.0854], ["H", "2i", 0.3198, 0.4946, 0.5869], ["H", "2i", 0.3431, 0.0394, 0.2168], ["H", "2i", 0.3543, 0.5275, 0.9417], ["H", "2i", 0.3905, 0.4562, 0.2407], ["H", "2i", 0.4194, 0.1663, 0.7839], ["H", "2i", 0.433, 0.7009, 0.4669], ["H", "2i", 0.4882, 0.2265, 0.2192], ["O", "2i", 0.4384, 0.3376, 0.925], ["N", "2i", 0.0567, 0.9844, 0.799], ["N", "2i", 0.0615, 0.3349, 0.7179], ["N", "2i", 0.1508, 0.3101, 0.3941]]}}, "measured": ["Measured at 100 K: a = 6.368 Å, b = 10.509 Å, c = 10.922 Å, α = 72.58°, β = 78.56° and γ = 77.44° (Akerman et al., Acta Crystallographica E, 2011; COD 2232859). The relaxed volume is 4.3% smaller. In the measured cell, the relaxed fractional coordinates put every atom but H within 0.10 Å of its measured place, and every H within 0.24 Å. A measured place of H is often rough, above all where it was found with X-rays, which hardly see H and put it too near the atom that it is bonded to."], "notes_on_the_results": {"notes": ["DFT reaches this structure both by itself and after a learned potential has taken the relaxation's first steps. No distortion of lower symmetry was looked for, except any that an order of spins or orbitals brings, so the crystal may be unstable against one.", "The strongest bonds, judged by their lengths, form separate C₃₄H₂₈O₂N₆ groups, and the shortest contact between those is H–H at 2.09 Å. Between atoms other than H it is C–O at 3.26 Å.", "No moments survive from a start with parallel spins.", "The band gap is direct, at the zone-boundary point k = (0.5, 0.5, 0). Here k is in the reciprocal axes of the conventional cell."]}, "run_times": {"relaxation_and_ground_state": ["The learned potential PET-MAD, first guess at the structure, which DFT may not use (70 atoms): 73 s on 4 vCPUs (AMD EPYC).", "r²SCAN+rVV10 single point, 2 runs (70 atoms, 18 k-points, spin-polarised): 15 to 22 s each on 16 vCPUs.", "r²SCAN+rVV10 relaxation, 4 runs (70 atoms): from 10 s (18 k-points, 2 steps) to 52 s (12 k-points, 10 steps) on 16 vCPUs, summing to 2.2 min.", "r²SCAN+rVV10 single point with band energies, 2 runs (70 atoms, 18 k-points): 21 s (bands at 82 k-points) and 21 s (bands at 60 k-points) on 16 vCPUs (AMD EPYC).", "Together these used 61 vCPU-minutes."]}}